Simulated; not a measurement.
{"formula": "Ba2AuIn4Ga3", "space_group": "P-4m2", "property": "Mössbauer parameters", "of": {"nucleus": "197Au"}, "method": {"name": "r²SCAN", "program": "dft", "known_error": "Those of linear gold(I) were 11 to 38% too small, and those of square-planar gold(III) up to 1.9 mm/s off, most of all where the measured one is near zero."}, "notes": ["Spin–orbit coupling is left out, which can move the gradients at and beside Au and In. In our tests it moved some heavy elements' by next to nothing, and Bi's in Bi₂Se₃ by over half.", "The line was fitted to shifts from −1.47 to +2.45 mm/s, so one outside that range may be further off."], "structure": {"cell": {"a": 4.784, "c": 11.483}, "sites": [["Ba", "2g", 0, 0.5, 0.2438], ["Au", "1a", 0, 0, 0], ["In", "1c", 0.5, 0.5, 0.5], ["In", "1d", 0, 0, 0.5], ["In", "2g", 0, 0.5, 0.8754], ["Ga", "1b", 0.5, 0.5, 0], ["Ga", "2g", 0, 0.5, 0.6369]], "relaxed_in": "r²SCAN", "starting_structure": "a calculated one from the Alexandria database"}, "values": {"sites": {"Au": {"isomer_shift_mm_per_s": null, "quadrupole_splitting_mm_per_s": -1.15, "Vzz_1e21_V_per_m2": -10.8, "asymmetry": 0, "Vzz_axis": "along c"}}}, "ground_state": {"method": "r²SCAN", "program": "dft", "energy_above_hull_meV_per_atom": 45, "magnetic_order": "none"}, "notes_on_the_results": {"notes": ["The parameters are for atoms at rest. Velocities are for the γ ray of 77.3 keV. The splitting has the sign of eQVzz, for the ground level's tabulated quadrupole moment Q of +547 mb (Stone, IAEA, INDC(NDS)-0833, 2021).", "At Au the isomer shift comes out as +3.38 mm/s.", "By Löwdin's projections in the DFT code, Au's d orbitals hold 9.66 electrons, and dxy + dx²−y² − (dxz + dyz)/2 − dz² is 0.00, with z along the axis of Vzz. These counts move charge from anions to cations, so they compare only between sites with like neighbours, and to about 0.03 electron. A positive imbalance makes Vzz more positive, but uneven p orbitals, which aren't counted, often outweigh it.", "The isomer shift is against a source in Pt, from the density at the nucleus by a straight line that is fitted to the measured shifts of 12 sites. It misses those by nearly a fifth of their range, so the shift isn't given as a value."]}, "run_times": {"this_property": ["r²SCAN single point with electric field gradients (10 atoms, 1,440 k-points): 3.7 min on 4 vCPUs (Intel Xeon).", "r²SCAN single point with electric field gradients on a coarser k-mesh as a check (10 atoms, 726 k-points): 71 s on 4 vCPUs (Intel Xeon).", "r²SCAN single point (10 atoms, 384 k-points): 56 s on 4 vCPUs (AMD EPYC).", "Together these used 23 vCPU-minutes."]}}